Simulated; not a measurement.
{"property": "XPS core-level shifts at a defect", "host": "rock-salt MgO", "formula": "MgO", "space_group": "Fm-3m", "defect": "Al on a site of Mg next to an interstitial H", "symbol": "Al_Mg–H_i(0)", "charge": 0, "series": ["Core-level shifts of Al in rock-salt MgO", "Core-level shifts of the host's atoms around a guest on a site of Mg next to an interstitial H in rock-salt MgO"], "method": "Every value is calculated by DFT, and not measured, in the plane-wave PAW program VASP 6.6.1. The cell has 160 sites, on a lattice from r²SCAN in our DFT code, with one mean-value k-point, a cutoff of 410 eV and the PAW files Al_GW, H, Mg_GW and O. The start is the lowest state of this charge in an earlier search of many sites, shapes and spins, in r²SCAN and HSE06. Its relaxation is in the meta-GGA r²SCAN, as a closed shell. That state's bonds, charges and core levels are used to choose at most three atoms, within 5.5 Å of the defect. On that structure, r²SCAN, the screened hybrid HSE06 and the GGA PBEsol give each one's binding energy as the difference of two total energies (ΔSCF), without and with a whole core hole. Its electron leaves the cell, the valence electrons relax, and the atoms and the other core electrons are held. The hole has no spin, and there is no spin–orbit coupling. Such an energy holds a constant of the PAW file, so only its shift is given, from a reference in the same supercell. Our own code aligns each cell with the perfect one by its far atoms' core levels, and takes out the potential of a charged defect's images, as Kumagai and Oba's point charges (Phys. Rev. B 89, 195205) in the crystal's calculated static permittivity. Bader charges are from critic2, with the smooth valence density summed in the whole density's basins, so they can differ from all-electron ones. The warm-ups start from neutral atoms' density, which in a charged cell draws a harmless warning from VASP's mixer (BRMIX).", "definitions": "A positive shift is to a higher binding energy. It's that between two peaks of one sample, with one Fermi level, in the limit of few defects. A defect that moves the Fermi level also moves all the peaks together, which isn't counted. A charged defect's own potential is counted, with no screening by free carriers or by a nearby defect of the other sign. The initial-state part is from the Kohn–Sham core level in the ground state, and the screening part is the rest, which is negative where the electrons screen the hole better than at the reference. The final state is the one that an SCF with a closed shell reached, and there are no satellites, widths or intensities. Few atoms lie beside a dilute defect, so a shift doesn't show that its peak could be seen. A small v is a vacancy.", "lab_check": "This method missed its lab check, whose mark was a mean miss of 25%. On 36 shifts of a host's atom with one or two known bonds changed, r²SCAN's mean miss was 0.63 eV, or 56% of the measured shifts' mean size (59% in HSE06 and 52% in PBEsol). Of the 34 that were measured at 0.3 eV or more, it gave 33 the right sign and 1 almost no shift, but it gave the smaller shift of Si–H in silicon the wrong sign. All are lines of O, C, Si, Ge or As, so no metal's line was checked, and none was measured at a lone defect in a bulk crystal. They are of the same bond at a surface, at an interface or in a film, where its strain, screening and charge differ. Our shift was too large in 13 of the 14 where our defect was charged (mostly O–H), and too small in 15 of the 22 where it was neutral. On 6 shifts between two forms of a guest, mostly in heavily doped or implanted samples, r²SCAN's mean miss was 2.55 eV (89%), with every sign right. Most of that miss is from two shifts in SiO₂ between forms of opposite charge, which it made about 2.5 times too large.", "known_error": "In our tests in r²SCAN, a cell about twice as large moved 35 shifts at 16 charged defects by a mean 0.02 eV (1.5% of their mean size) and at most 0.08, and 12 shifts at 6 neutral ones by a mean 0.04 eV (6%) and at most 0.15, at a deep defect in silicon. A cutoff of 600 eV with harder PAW files for the light elements moved 20 shifts by a mean 0.01 eV (0.7%). Like atoms' core levels in the perfect cells differ by up to 0.04 eV, and mostly by under 0.01, so a shift of under 0.1 eV means little. Searching 61 defects again, with three times the random moves, found a lower state at 7 of their 183 stable charges (4%).", "notes": ["H has no core level.", "In our tests on a few gas molecules, the frozen core of this PAW file for Al put two Al 2p shifts a mean 0.15 eV (12%) off all-electron ΔSCF's in PySCF.", "In our test on one pair of gas molecules, the frozen core of this PAW file for Mg made the Mg 2p shift 13% larger than all-electron ΔSCF's in PySCF."], "lines": [{"line": "Al 2p", "atom": "Al1", "which": "the defect's own Al", "neighbours_in_r²SCAN": "6 O at 1.79 to 2.02 Å", "Bader_charge_in_r²SCAN_e": 2.5, "against": "the line of Al_Mg(+1) in the same crystal", "shift_eV": {"r²SCAN": -0.76, "HSE06": -0.76, "PBEsol": -0.73}, "agreement_between_methods": "The three methods agree on the sign. They span 0.03 eV, or 4% of their mean size.", "parts_in_r²SCAN_eV": {"initial_state": -0.76, "screening": 0.0}, "alignment_and_images_included_in_r²SCAN_eV": -0.35, "reference_sites_in_r²SCAN": [{"neighbours": "6 O at 1.97 Å", "Bader_charge_e": 2.5}]}, {"line": "O 1s", "atom": "O6", "which": "the O whose bonds the defect changes most, or one of several such, which is on or near a site of its own, 1.8 Å from the nearest part of the defect", "neighbours_in_r²SCAN": "1 Al at 1.79 Å and 4 Mg at 2.00 to 2.26 Å", "Bader_charge_in_r²SCAN_e": -1.67, "against": "the line of O in the perfect crystal", "shift_eV": {"r²SCAN": -0.62, "HSE06": -0.6, "PBEsol": -0.57}, "agreement_between_methods": "The three methods agree on the sign. They span 0.05 eV, or 8% of their mean size.", "parts_in_r²SCAN_eV": {"initial_state": -0.62, "screening": 0.0}, "alignment_and_images_included_in_r²SCAN_eV": 0.03, "reference_sites_in_r²SCAN": [{"neighbours": "6 Mg at 2.10 Å", "Bader_charge_e": -1.67}]}, {"line": "Mg 2p", "atom": "Mg3", "which": "the Mg whose bonds the defect changes most, or one of several such, which is on or near a site of its own, 1.7 Å from the nearest part of the defect", "neighbours_in_r²SCAN": "1 H at 1.72 Å and 6 O at 2.04 to 2.60 Å", "Bader_charge_in_r²SCAN_e": 1.66, "against": "the line of Mg in the perfect crystal", "shift_eV": {"r²SCAN": -0.18, "HSE06": -0.16, "PBEsol": -0.18}, "agreement_between_methods": "The three methods agree on the sign. They span 0.02 eV, or 12% of their mean size.", "parts_in_r²SCAN_eV": {"initial_state": -0.07, "screening": -0.11}, "alignment_and_images_included_in_r²SCAN_eV": 0.03, "reference_sites_in_r²SCAN": [{"neighbours": "6 O at 2.10 Å", "Bader_charge_e": 1.67}]}], "structure_in_r²SCAN": {"shape": "One Al lies on a 6-fold site of Mg, with 6 O at 1.79 to 2.02 Å. One H lies between the sites, with 4 Mg at 1.72 to 1.89 Å. Those two atoms are 3.48 Å apart.", "largest_force_eV_per_Å": 0.02, "triplet_above_the_closed_shell_at_this_structure_and_k_point_eV": 4.34, "nearest_and_most_shifted_atoms": {"columns": "atom, x, y and z (Å from the defect's middle), Bader charge (e), and initial-state shift (eV; Al 2p, Mg 2p and O 1s) from its own site in the perfect crystal, or for one of the defect's own atoms from its reference", "rows": ["Al1 0.476 1.604 0.474 +2.50 -0.76", "H2 -0.475 -1.604 -0.474 -0.76 –", "Mg3 0.420 -2.766 0.423 +1.66 -0.07", "Mg4 0.425 -0.600 -1.606 +1.67 +0.04", "Mg5 -1.609 -0.599 0.425 +1.67 +0.04", "O6 0.601 -0.177 0.599 -1.67 -0.62", "Mg7 -1.592 -2.636 -1.593 +1.68 +0.05", "O8 0.456 3.531 0.452 -1.69 +0.58", "O9 0.453 1.563 -1.527 -1.68 +0.37", "O10 -1.529 1.562 0.451 -1.68 +0.37", "O11 0.456 1.616 2.494 -1.68 +0.26", "O12 2.500 1.618 0.454 -1.68 +0.26", "O13 -1.812 -2.839 0.569 -1.65 -0.80", "O14 0.566 -2.840 -1.812 -1.65 -0.80", "O15 -1.761 -0.451 -1.759 -1.66 -0.57", "Mg16 0.453 3.666 2.574 +1.66 +0.00", "Mg17 0.459 -4.813 -1.689 +1.66 -0.31"]}, "references": {"Al_Mg(+1)": "One Al lies on a 6-fold site of Mg, with 6 O at 1.97 Å."}, "primitive_cell_Å": ["2.1019 -2.1019 0.0000", "-2.1019 0.0000 -2.1019", "2.1019 2.1019 0.0000"], "supercell_matrix": [[1, 4, 5], [-1, -2, 3], [3, -2, -1]], "nearest_image_Å": 12.6}, "run_times": ["r²SCAN relaxation in VASP, with core levels and a triplet's single point, 2 runs (160 to 161 atoms): 330 to 765 s each on 16 vCPUs (AMD EPYC, Intel Xeon).", "r²SCAN relaxation of the perfect cell in VASP, with core levels and Bader charges (160 atoms): 262 s on 16 vCPUs (AMD EPYC).", "r²SCAN single point in VASP, and its Bader charges in critic2, 3 runs (160 to 161 atoms): 206 to 300 s each on 16 vCPUs (AMD EPYC).", "r²SCAN single points without a core hole and with each, in VASP, from a semilocal warm-up, 4 runs (160 to 161 atoms): 244 to 847 s each on 16 vCPUs (AMD EPYC).", "HSE06 single point without a core hole, in VASP, from a semilocal warm-up, 3 runs (160 to 161 atoms): 462 to 612 s each on 16 vCPUs (AMD EPYC, Intel Xeon).", "HSE06 single point with a core hole, in VASP, from a semilocal warm-up, 6 runs (160 to 161 atoms): 480 to 919 s each on 16 vCPUs (AMD EPYC, Intel Xeon).", "PBEsol single points without a core hole and with each, in VASP, from a semilocal warm-up, 4 runs (160 to 161 atoms): 115 to 295 s each on 16 vCPUs (AMD EPYC).", "PBEsol single point without a core hole, in VASP, from a semilocal warm-up (160 atoms): 59 s on 16 vCPUs (AMD EPYC)."]}